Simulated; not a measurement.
{"formula": "MnInWO6", "space_group": "P4_2nm", "property": "relaxed structure and formation energy", "method": {"name": "r²SCAN+U (U = 1.7 eV on Mn and 3 eV on W)", "program": "dft", "known_error": "On oxides and halides with a U in our tests, it missed measured formation enthalpies by 0.03 eV per atom and volumes by 1% on average. Its competing phases and elements may have used any of our builds. Put on one zero, their energies agreed within 0.13 meV per atom in nine of ten, but about one magnetic run in fifty ended in another state."}, "notes": ["A learned potential took the relaxation's first steps, and DFT finished it. No distortion of lower symmetry was looked for, except any that an order of spins or orbitals brings, so the crystal may be unstable against one.", "The values with spin–orbit coupling rest on a further run, with no atom moved and the spins started along c. All the others leave it out.", "The hull is built from a list of measured and predicted phases of these elements, in the same method. Most of those were relaxed by a learned potential and then loosely by DFT, which in a few left the potential's cell as it was.", "The energies of the metals with a U, and of O₂, F₂ and Cl₂, each have a shift that is fitted to measured formation enthalpies.", "A label such as O1 counts that element's sites, in the structure's order.", "The formation energy is relative to Mn's fitted energy, tetragonal In, W's fitted energy and O₂'s fitted energy.", "Our list of phases has no other structure of this formula, so none was compared.", "The formation energy isn't corrected for spin–orbit coupling.", "In our tests on oxides, the gap in r²SCAN with a U missed measured ones by 0.5 eV on average, and was about as often too wide as too narrow.", "r²SCAN+U can choose the wrong magnetic order, or give one to a crystal that really has none."], "caution": "Some of these results are doubtful; see the notes after them.", "values": {"formation_energy_eV_per_atom": -2.035, "energy_above_hull_meV_per_atom": 59, "band_gap_eV": 0.92, "gap_is_direct": false, "least_direct_gap_eV": 0.95, "density_g_per_cm3": 7.15, "volume_Å3_per_atom": 11.6, "magnetic_order": "ferromagnetic", "kind_of_order_is_decided_in_this_method": true, "net_moment_μB_per_formula_unit": 4.0, "band_gap_with_spin_orbit_eV": 0.91, "dimensions_of_bonding": 3, "is_polar": true, "nearest_neighbours_Å": {"W–O": 1.85, "Mn–O": 1.95, "In–O": 2.12}, "neighbours": {"Mn": "6 O (2 at 1.95, 2 at 2.03 and 2 at 2.08 Å) [MnO₆ octahedron, angles 77 to 97°]", "In": "6 O (2 at 2.12, 2 at 2.15 and 2 at 2.18 Å) [InO₆ octahedron, angles 74 to 102°]", "W": "6 O (2 at 1.85, 2 at 1.96 and 2 at 1.97 Å) [WO₆ octahedron, angles 76 to 97°]", "O1": "1 Mn at 1.95 Å, 1 W at 1.97 Å and 1 In at 2.15 Å", "O2": "1 W at 1.85 Å, 1 Mn at 2.08 Å and 1 In at 2.18 Å", "O3": "1 W at 1.96 Å, 1 Mn at 2.03 Å and 1 In at 2.12 Å"}, "shortest_distances_of_other_pairs_Å": {"Mn–In": 3.04, "In–W": 3.06, "Mn–W": 3.07}, "lowest_mixture_of_other_formulas": [{"formula": "MnWO4", "space_group": "P2/c", "share_of_atoms": 0.333, "formation_energy_eV_per_atom": -2.255, "structure_is_from": "the Materials Project"}, {"formula": "Mn2In2O7", "space_group": "Fd-3m", "share_of_atoms": 0.306, "formation_energy_eV_per_atom": -1.908, "structure_is_from": "the Materials Project"}, {"formula": "In2WO6", "space_group": "Pbcn", "share_of_atoms": 0.25, "formation_energy_eV_per_atom": -2.06, "structure_is_by_analogy": true}, {"formula": "WO3", "space_group": "Pbcn", "share_of_atoms": 0.111, "formation_energy_eV_per_atom": -2.2, "structure_is_from": "the Materials Project"}], "energy_above_that_mixture_meV_per_atom": 59}, "structure": {"cell": {"a": 4.771, "c": 9.17}, "sites": [["Mn", "2a", 0, 0, 0], ["In", "2a", 0, 0, 0.3316], ["W", "2a", 0, 0, 0.6652], ["O", "4c", 0.1807, 0.1807, 0.8342], ["O", "4c", 0.1936, 0.1936, 0.5222], ["O", "4c", 0.209, 0.209, 0.1587]], "relaxed_in": "r²SCAN+U (U = 1.7 eV on Mn and 3 eV on W)", "before_relaxation": {"source": "a calculated one from the Alexandria database", "space_group": "P4_2nm", "cell": {"a": 4.848, "c": 9.319}, "sites": [["Mn", "2a", 0, 0, 0], ["In", "2a", 0, 0, 0.3316], ["W", "2a", 0, 0, 0.6653], ["O", "4c", 0.1808, 0.1808, 0.8324], ["O", "4c", 0.1935, 0.1935, 0.5201], ["O", "4c", 0.2082, 0.2082, 0.159]]}}, "notes_on_the_results": {"notes": ["Through its 6 O, Mn shares edges with 1 In and 1 W, and corners with 4 In and 4 W. Through its 6 O, In shares edges with 1 Mn and 1 W, and corners with 4 Mn and 4 W. Through its 6 O, W shares edges with 1 Mn and 1 In, and corners with 4 Mn and 4 In.", "Occupations of the d shells' natural orbitals, out of 1 for each spin, with U = 1.7 eV on Mn and 3 eV on W: Mn, majority 1.00, 0.99 × 2, 0.97, 0.47 and minority 0.23, 0.15, 0.07, 0.06 × 2; W, majority 0.40 × 2, 0.35 × 2, 0.32 and minority 0.39 × 2, 0.33, 0.32, 0.27.", "The electrons with a U may settle in several states, and this is the lowest that a search found in this cell.", "The band gap is indirect, from R to a point near k = (0.5, 0.17, 0.5). At their nearest, the two edges' k-points lie 0.22 Å⁻¹ apart. Both edges of the gap belong to the majority spin. The least direct gap within one spin lies at a point near k = (0.5, 0.08, 0.5). Here k is in the reciprocal axes of the conventional cell."]}, "run_times": {"relaxation_and_ground_state": ["The learned potential PET-OMat, first guess at the structure, which DFT may not use (18 atoms): 10 s on 4 vCPUs (Intel Xeon).", "r²SCAN+U single point, 2 runs (18 atoms, 75 k-points, spin-polarised): 23 s each on 4 vCPUs (AMD EPYC).", "r²SCAN+U search for the lowest filling of the orbitals, 2 runs (18 atoms, 18 k-points, spin-polarised, light settings): 14 to 15 s each on 4 vCPUs (AMD EPYC).", "r²SCAN+U relaxation, 2 runs (spin-polarised): 21 s (18 atoms, 100 k-points, 7 steps) and 40 s (36 atoms, 54 k-points, 5 steps) on 16 vCPUs (AMD EPYC).", "r²SCAN+U single point, 9 runs (spin-polarised): from 12 s (18 atoms, 32 k-points, light settings) to 42 s (18 atoms, 200 k-points) on 4 vCPUs (AMD EPYC), summing to 3.9 min.", "r²SCAN+U single point, 5 runs (36 atoms, spin-polarised): from 18 s (32 k-points, light settings) to 33 s (100 k-points) on 16 vCPUs (AMD EPYC), summing to 1.9 min.", "r²SCAN+U single point with band energies, 3 runs (18 atoms, 200 k-points, spin-polarised): from 16 s (bands at 12 k-points) to 29 s (bands at 66 k-points) on 16 vCPUs (AMD EPYC), summing to 64 s.", "r²SCAN+U single point with band energies (18 atoms, 64 k-points, bands at 16 k-points, spin-polarised): 25 s on 4 vCPUs (AMD EPYC).", "r²SCAN+U+SOC single point with band energies (18 atoms, 64 k-points, bands at 16 k-points): 24 s on 16 vCPUs (AMD EPYC).", "Together these used 94 vCPU-minutes."]}}